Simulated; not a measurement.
{"material": "amorphous SiO₂/largely crystalline HfO₂ with an oxide layer of 50% In and 50% Ti", "family": "dipole layers between amorphous silica and largely crystalline hafnia", "design": {"dopant": "In", "codopant": "Ti", "share": 50}, "added_cations_1e14_per_cm2": {"In": 3.63, "Ti": 3.63}, "method": "Learned potentials made this structure. NEP89 quenched the two films, and PET-MAD relaxed them, and then, with every mass set to 25 u, melted the middle of the stack at 5000 K, held it at 3200 K for 4.5 ps, cooled it to 1400 K in 9 ps and then to 100 K, and relaxed it. r²SCAN at 500 eV (PAW, Γ point, dipole correction) then relaxed it for up to 12 steps, towards 0.12 eV/Å. Atoms tagged 0 stayed where the potentials put them, and those tagged 2 moved as one body. The undoped stacks' and crystalline oxides' values were calculated beforehand in the DFT code, with the same PAW files. A threshold shift is the vacuum step of a blank, which is the same stack with a layer of HfO₂, less this stack's.", "check_against_measurements": "This method missed its check: for six elements, differences between mean shifts were 0.32 V off, where 0.25 was allowed and predicting no change gives 0.44. That supports a large change's direction, and not its size. The other quantities are unchecked. No measured shift was compared for In. Measured with Ti alone, in other stacks: about +0.25 V for 1 nm of its oxide (Maeng et al., Applied Physics Letters 96, 082905, 2010).", "limits": "There is no silicon channel, gate metal or fixed charge, and the layer was put at the interface by hand. The potentials have no explicit long-range electrostatics. PET-MAD's energies favour large dipoles more than r²SCAN's do, so it probably exaggerates differences between layers. The slab's free faces can set its gap. The melt's height is fixed by an assumed volume for each oxide, which the added thickness mostly repeats.", "note": "This is one small glass. Its step scatters from glass to glass by 0.6 to 1.2 V, depending on the layer, so only the mean of many is a prediction. A state's shares are as the DFT code divides it among the atoms, and another division would give other shares.", "zero_of_the_shifts": "The blank only adds HfO₂ to HfO₂, which should shift nothing, yet its vacuum step lies 0.26 ± 0.05 V from that of the stack with no layer, for an unknown cause. So the zero of these shifts is unsure by about that much, and those from the blank were mostly more negative than the measured ones. This layer's mean shift is negative from the blank and positive from the stack with no layer, so the calculation doesn't show which way it moves a threshold.", "threshold_shift_of_all_cells_V": {"mean": -0.048, "standard_error": 0.059, "cells": 126, "mean_from_the_stack_with_no_layer": 0.223}, "r2SCAN": {"vacuum_step_hafnia_less_silica_eV": -1.334, "slab_gap_eV": 3.248, "highest_filled_state_shares": {"O": 0.95, "Si": 0.02, "Hf": 0.01, "Ti": 0.01, "In": 0.01}, "lowest_empty_state_shares": {"O": 0.3, "Si": 0.02, "Hf": 0.02, "Ti": 0.55, "In": 0.12}, "threshold_shift_V": 0.383, "largest_force_left_eV_per_angstrom": 0.04, "dopants": {"In": {"effective_coordination_number": 4.4, "oxygen_bond_angstrom": 2.111, "share_of_its_oxygens_on_Si": 0.38, "share_of_its_oxygens_on_Hf": 0.54}, "Ti": {"effective_coordination_number": 4.36, "oxygen_bond_angstrom": 1.887, "share_of_its_oxygens_on_Si": 0.5, "share_of_its_oxygens_on_Hf": 0.56}}, "Si_O_Si_bridges": 40, "oxygens_on_one_Si": 16, "O_O_bonds": 0}, "structure_from_the_learned_potentials": {"cell_angstrom": [10.5, 10.5, 29.0], "elements": "O O O O Si O O Si O O O Si O O Si O O Si O O O O O O O O O O Si O Si O Si O O Si O Si O O O O Si O Si O O Si O O Si Si Si O O Si O O O O O Si Si O Si Si O Si Si Si O O O O O O O O O O Hf Hf Hf Hf Hf O Hf O O Hf Hf O O O O O O O O Hf O O O Hf Hf O Hf O O Hf Hf O Hf O O Hf O O O O O O Hf O O Hf Hf Hf O O Hf Hf Hf O Hf O O O O O O O O O O Ti O In O O In O In O O O O O Ti O In O O Ti O Ti", "tags": "0100001010110000100011001011011001110111011010101010100011111110001101102121212122212111221212222211221212211112222121111221121121112222111112211111111111111111111111", "positions_angstrom": [[1.927, 1.31, 7.775], [6.792, 0.9, 11.438], [3.949, 4.829, 6.004], [0.362, 1.265, 5.654], [1.901, 1.433, 6.142], [4.692, 8.739, 5.52], [4.616, 5.757, 14.534], [2.369, 4.428, 6.134], [8.893, 4.091, 10.785], [0.579, 6.617, 7.578], [0.588, 6.441, 11.928], [3.432, 5.768, 13.383], [9.398, 4.539, 7.355], [5.057, 4.369, 8.205], [8.849, 8.543, 6.2], [2.846, 0.21, 5.628], [8.452, 10.206, 12.746], [0.757, 1.27, 8.892], [10.086, 7.746, 5.478], [2.122, 8.178, 5.999], [2.121, 6.284, 14.198], [8.451, 6.244, 12.258], [7.41, 8.107, 5.567], [7.438, 3.297, 8.58], [5.244, 2.729, 10.253], [5.612, 6.641, 6.814], [4.768, 8.013, 9.814], [2.393, 6.921, 10.06], [5.364, 5.053, 6.774], [0.922, 10.222, 12.64], [1.946, 10.416, 11.386], [6.166, 9.104, 7.638], [8.04, 3.655, 7.103], [2.952, 1.21, 11.624], [0.294, 5.353, 9.668], [8.947, 8.124, 9.388], [9.86, 1.13, 8.087], [9.983, 2.881, 10.886], [6.5, 0.127, 15.5], [1.153, 0.137, 9.988], [2.357, 2.89, 5.58], [8.301, 9.454, 10.117], [8.063, 5.491, 10.846], [6.804, 4.389, 6.293], [0.438, 9.425, 14.029], [1.598, 4.3, 7.59], [2.947, 9.136, 11.36], [5.981, 8.136, 6.33], [7.397, 5.409, 15.42], [1.528, 5.65, 5.379], [7.736, 6.642, 16.428], [9.491, 1.085, 6.5], [6.082, 3.836, 9.388], [8.904, 10.156, 6.048], [3.611, 9.394, 7.826], [0.962, 7.053, 6.06], [3.271, 4.299, 12.768], [10.476, 8.022, 9.929], [8.251, 6.696, 9.752], [0.519, 2.71, 9.621], [6.55, 4.971, 10.479], [8.272, 0.18, 11.2], [3.556, 7.693, 10.879], [8.875, 8.168, 7.774], [4.966, 9.235, 8.717], [0.256, 5.11, 8.093], [3.931, 6.85, 12.212], [9.891, 6.578, 13.011], [3.306, 9.262, 6.226], [0.829, 6.712, 10.372], [5.01, 0.063, 9.661], [8.444, 2.309, 6.28], [2.622, 6.612, 23.559], [2.617, 0.29, 19.914], [2.618, 1.362, 23.562], [8.791, 7.855, 16.288], [6.119, 9.052, 23.617], [6.109, 5.98, 19.925], [4.366, 1.402, 21.607], [9.94, 4.832, 16.426], [9.62, 5.241, 22.087], [4.37, 2.655, 23.192], [0.871, 7.904, 23.189], [9.28, 4.096, 18.212], [7.868, 7.905, 23.189], [10.129, 10.346, 15.111], [0.884, 6.53, 19.391], [9.613, 10.481, 19.886], [7.869, 1.405, 21.607], [0.87, 2.654, 23.19], [4.393, 1.134, 19.431], [2.62, 9.052, 23.621], [2.203, 4.368, 16.117], [0.871, 4.126, 21.801], [0.866, 1.403, 21.605], [2.62, 3.803, 23.619], [9.618, 6.609, 23.559], [7.867, 6.654, 21.604], [4.839, 8.609, 18.788], [2.668, 4.104, 18.061], [6.118, 6.611, 23.559], [9.62, 3.8, 23.612], [2.39, 7.795, 18.977], [2.622, 10.491, 22.092], [9.286, 9.201, 17.698], [6.119, 1.362, 23.562], [6.119, 5.241, 22.088], [0.784, 4.693, 18.544], [9.413, 5.43, 19.977], [7.905, 6.873, 19.569], [5.91, 9.348, 17.326], [7.869, 9.377, 21.801], [6.12, 10.491, 22.092], [9.62, 9.049, 23.613], [6.12, 3.803, 23.616], [7.981, 1.303, 19.503], [4.367, 6.652, 21.602], [7.991, 0.327, 17.665], [6.199, 0.398, 20.051], [2.72, 5.429, 19.923], [8.721, 2.811, 16.643], [4.369, 4.125, 21.802], [4.369, 7.903, 23.189], [0.041, 2.835, 14.719], [5.546, 3.567, 16.274], [7.87, 2.655, 23.19], [7.023, 0.733, 13.697], [6.801, 2.043, 16.625], [4.37, 9.375, 21.803], [3.877, 2.932, 19.095], [0.804, 1.048, 19.322], [4.276, 6.787, 19.37], [9.621, 10.49, 22.09], [0.873, 9.377, 21.803], [2.62, 5.24, 22.089], [7.869, 4.127, 21.8], [0.326, 3.087, 12.195], [7.479, 8.554, 18.571], [1.09, 6.932, 16.892], [0.694, 10.14, 17.688], [7.998, 5.798, 17.854], [9.62, 1.358, 23.562], [0.869, 6.652, 21.605], [1.558, 2.175, 17.794], [4.198, 5.629, 17.651], [1.056, 5.642, 15.59], [10.041, 5.444, 14.151], [3.683, 10.321, 14.527], [7.254, 2.876, 18.584], [1.884, 9.146, 14.804], [2.042, 2.749, 13.143], [5.044, 0.516, 13.11], [2.253, 8.638, 17.0], [9.216, 1.426, 10.836], [5.302, 0.854, 17.648], [9.774, 2.46, 19.358], [2.519, 1.509, 14.736], [9.853, 7.828, 19.079], [5.411, 5.35, 16.051], [4.087, 9.287, 16.273], [0.819, 1.367, 15.978], [10.106, 8.068, 13.648], [6.217, 7.284, 16.55], [4.941, 1.151, 11.07], [7.545, 2.467, 14.488], [9.105, 3.796, 15.036]]}, "structure_after_r2SCAN": {"cell_angstrom": [10.5, 10.5, 29.0], "elements": "O O O O Si O O Si O O O Si O O Si O O Si O O O O O O O O O O Si O Si O Si O O Si O Si O O O O Si O Si O O Si O O Si Si Si O O Si O O O O O Si Si O Si Si O Si Si Si O O O O O O O O O O Hf Hf Hf Hf Hf O Hf O O Hf Hf O O O O O O O O Hf O O O Hf Hf O Hf O O Hf Hf O Hf O O Hf O O O O O O Hf O O Hf Hf Hf O O Hf Hf Hf O Hf O O O O O O O O O O Ti O In O O In O In O O O O O Ti O In O O Ti O Ti", "tags": "0100001010110000100011001011011001110111011010101010100011111110001101102121212122212111221212222211221212211112222121111221121121112222111112211111111111111111111111", "positions_angstrom": [[1.927, 1.31, 7.775], [6.875, 0.903, 11.324], [3.949, 4.829, 6.004], [0.362, 1.265, 5.654], [1.901, 1.433, 6.142], [4.692, 8.739, 5.52], [4.842, 5.66, 14.333], [2.369, 4.428, 6.134], [8.905, 4.059, 10.724], [0.579, 6.617, 7.578], [0.774, 6.462, 11.866], [3.576, 5.731, 13.276], [9.398, 4.539, 7.355], [5.057, 4.369, 8.205], [8.849, 8.543, 6.2], [2.846, 0.21, 5.628], [8.561, 10.195, 12.638], [0.757, 1.27, 8.892], [10.086, 7.746, 5.478], [2.122, 8.178, 5.999], [2.344, 6.353, 14.134], [8.609, 6.211, 12.207], [7.41, 8.107, 5.567], [7.438, 3.297, 8.58], [5.262, 2.751, 10.258], [5.612, 6.641, 6.814], [4.822, 8.014, 9.794], [2.453, 6.948, 9.931], [5.364, 5.053, 6.774], [0.972, 10.243, 12.639], [1.986, 10.41, 11.367], [6.166, 9.104, 7.638], [8.04, 3.655, 7.103], [3.003, 1.182, 11.612], [0.31, 5.358, 9.665], [8.974, 8.103, 9.371], [9.86, 1.13, 8.087], [10.017, 2.88, 10.842], [6.795, 0.064, 15.328], [1.174, 0.137, 9.983], [2.357, 2.89, 5.58], [8.321, 9.44, 10.047], [8.112, 5.474, 10.817], [6.804, 4.389, 6.293], [0.554, 9.362, 13.99], [1.598, 4.3, 7.59], [2.957, 9.097, 11.358], [5.981, 8.136, 6.33], [7.707, 5.299, 15.233], [1.528, 5.65, 5.379], [8.028, 6.568, 16.206], [9.491, 1.085, 6.5], [6.093, 3.853, 9.388], [8.904, 10.156, 6.048], [3.611, 9.394, 7.826], [0.962, 7.053, 6.06], [3.282, 4.281, 12.675], [10.503, 8.018, 9.909], [8.277, 6.68, 9.726], [0.567, 2.727, 9.593], [6.582, 4.978, 10.481], [8.338, 0.174, 11.099], [3.593, 7.68, 10.818], [8.875, 8.168, 7.774], [4.966, 9.235, 8.717], [0.256, 5.11, 8.093], [4.029, 6.805, 12.096], [10.062, 6.541, 12.928], [3.306, 9.262, 6.226], [0.905, 6.726, 10.299], [5.009, 0.072, 9.64], [8.444, 2.309, 6.28], [2.974, 6.675, 23.34], [2.974, 0.335, 19.709], [2.97, 1.426, 23.343], [9.112, 7.738, 16.014], [6.472, 9.115, 23.399], [6.461, 6.053, 19.712], [4.719, 1.465, 21.389], [10.21, 4.866, 16.291], [9.973, 5.304, 21.869], [4.722, 2.718, 22.973], [1.224, 7.967, 22.97], [9.578, 4.128, 18.074], [8.221, 7.968, 22.97], [10.258, 10.188, 15.175], [1.188, 6.572, 19.126], [9.967, 10.518, 19.726], [8.222, 1.468, 21.388], [1.223, 2.717, 22.971], [4.748, 1.159, 19.224], [2.973, 9.116, 23.402], [2.48, 4.364, 15.948], [1.224, 4.189, 21.582], [1.218, 1.466, 21.387], [2.973, 3.867, 23.4], [9.971, 6.672, 23.341], [8.22, 6.717, 21.386], [5.14, 8.584, 18.521], [2.987, 4.101, 17.894], [6.471, 6.674, 23.34], [9.973, 3.863, 23.394], [2.729, 7.851, 18.896], [2.975, 10.554, 21.874], [9.603, 9.226, 17.282], [6.472, 1.425, 23.343], [6.472, 5.304, 21.87], [1.092, 4.676, 18.381], [9.738, 5.523, 19.757], [8.251, 6.979, 19.33], [6.163, 9.285, 17.019], [8.222, 9.441, 21.583], [6.472, 10.554, 21.873], [9.973, 9.112, 23.394], [6.473, 3.866, 23.397], [8.33, 1.285, 19.287], [4.72, 6.715, 21.384], [8.435, 0.414, 17.419], [6.549, 0.395, 19.832], [3.052, 5.44, 19.686], [9.005, 2.867, 16.487], [4.722, 4.188, 21.583], [4.722, 7.966, 22.971], [0.338, 2.78, 14.661], [5.811, 3.532, 16.105], [8.223, 2.718, 22.971], [7.161, 0.761, 13.548], [7.105, 2.027, 16.465], [4.722, 9.439, 21.584], [4.267, 2.961, 18.866], [1.135, 1.08, 19.183], [4.613, 6.786, 19.17], [9.974, 10.554, 21.871], [1.226, 9.44, 21.584], [2.973, 5.303, 21.87], [8.222, 4.19, 21.582], [0.32, 3.082, 12.172], [7.799, 8.59, 18.193], [1.457, 6.897, 16.869], [1.042, 10.17, 17.521], [8.246, 5.806, 17.676], [9.973, 1.422, 23.343], [1.221, 6.715, 21.386], [1.897, 2.198, 17.666], [4.51, 5.634, 17.432], [1.325, 5.644, 15.508], [10.305, 5.393, 14.03], [3.771, 10.242, 14.3], [7.535, 2.851, 18.401], [2.017, 9.096, 14.718], [2.052, 2.755, 13.145], [5.168, 0.53, 13.004], [2.581, 8.656, 16.934], [9.286, 1.412, 10.748], [5.627, 0.799, 17.436], [10.088, 2.485, 19.168], [2.703, 1.446, 14.64], [10.162, 7.88, 18.756], [5.666, 5.304, 15.859], [4.342, 9.212, 16.0], [1.066, 1.304, 15.922], [10.226, 8.037, 13.551], [6.508, 7.217, 16.256], [4.985, 1.158, 11.049], [7.801, 2.446, 14.36], [9.362, 3.791, 14.893]]}, "run_times": ["melt and quench of 2 cells with the learned potential PET-MAD, 64 runs (166 atoms): 2,006 to 6,057 s each on 4 vCPUs (AMD EPYC, Intel Xeon).", "r²SCAN relaxation, 127 runs (166 atoms): 87 to 971 s each on 16 vCPUs (AMD EPYC, Intel Xeon).", "HSE06 single point, 4 runs (166 atoms): 554 to 1,938 s each on 16 vCPUs (AMD EPYC, Intel Xeon)."]}